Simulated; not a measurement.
{"formula": "BN", "space_group": "F-43m", "property": "a dopant's or impurity's charge states, levels and formation energy", "of": {"defect": "Sc on B's site"}, "series": ["Guests on B's site in BN (F-43m)", "Sc on B's site in different crystals"], "results": {"r²SCAN": {"method": {"name": "r²SCAN supercell at one k-point, searched from several starting structures in PBEsol, corrected for its size, and set against HSE06's band edges, with the energies of the states that are stable or nearly so from a larger supercell of 280 atoms", "program": "VASP 6.6.1 for the supercells and the alignment of the band edges, and our DFT code for the host's permittivities, gap in HSE06 and competing phases, with our own scripts for the search, the relaxations and the size correction", "known_error": "As it's run here, against 16 measured levels of s and p elements on a site (12 in Si or Ge), this method was 0.09 eV off on average, or 7% of the gap (34% at worst), where guessing mid-gap is 31% off. That passed our mark. It gave no value for 2 more. The tests of the method as it's run here weren't blind: the calculation, and our rules for which values count, were refined after results on those cases had been seen, though nothing was fitted to them. Localised holes have come out as much as 0.8 eV too deep, which for Zn in Ga₂O₃ was 108% of the measured depth. Formation energies were checked only for 8 interstitial 3d metals in Si, and were 0.43 eV (16%) from measured ones on average, and mostly too low.", "formation_energies": "They are VASP's, all lowered by 0.29 eV, which is our DFT code's difference from it on single points at a charge of 0, each with its own elements. That is because VASP's PAW files here are lighter."}, "values": {"host_band_gap_in_HSE06_eV": 5.79, "stable_charges": [1, 0], "transition_levels": [{"charges": "+1/0", "rests_on": "the carrier's orbital in the distorted cell without it, which avoids self-interaction", "above_valence_band_eV": 0.17, "below_conduction_band_eV": 5.62, "kind": "hole localised at the defect"}], "formation_energy_with_fermi_level_at_valence_band_top_eV": {"+1": 7.41, "0": 7.58, "-1": 14.11}, "formation_energy_with_fermi_level_in_mid_gap_eV": 7.58, "growth_for_these_energies": {"favours_the_defect": "most", "chemical_potentials_from_elements_at_0_K_eV": {"Sc": -2.06, "B": -0.33}, "in_equilibrium_with": ["solid ScN from the Materials Project"]}, "unpaired_electrons": {"+1": 1, "0": 0}, "capture_of_a_carrier": {"charge_before": 1, "captures": "electron", "zero_phonon_line_eV": 5.62, "relaxation_energy_eV": 0.56, "mean_phonon_energy_meV": 124, "huang_rhys_factor": 4.5, "classical_barrier_to_nonradiative_capture_eV": 11.5, "emission_peak_if_radiative_eV": 5.06, "emission_width_at_300_K_eV": 0.62}}, "bader_charges": {"method": "Bader's partition of r²SCAN's density in our DFT code, on VASP's structures and spins, in units of e. They are usually much smaller than formal charges.", "by_the_cell's_charge": {"0": {"guest": 1.76, "atom_that_it_replaces": 2.26, "nearest_neighbours": [{"element": "N", "count": 4, "mean_charge": -2.17, "in_the_perfect_crystal": -2.26}]}}}, "second_code": {"method": "Our DFT code repeated the stable states in r²SCAN as single points on VASP's structures and spins, with its own PAW files and its own energies of the elements. It then searched each for a lower electronic state, with the spin free and the atoms held. The structures, the band edges, any change in a larger supercell and any hydrogen-like estimate are taken from the first calculation, so those aren't checked. For a localised carrier only the closed shell at its structure was repeated, since its energy is taken from that.", "levels_above_valence_band": {"(+1/0)": {"VASP_eV": 0.17, "dft_eV": 0.15, "difference_as_percent_of_the_gap": -0.3}}, "formation_energy_from_the_elements_in_mid_gap": {"VASP_eV": 6.14, "dft_eV": 5.85, "difference_as_percent": -4.7}, "search_by_charge": {"0": "It found no state more than 0.05 eV lower."}}}, "HSE06": {"method": {"name": "HSE06 supercell at one k-point, with the atoms relaxed from where r²SCAN left them after a search in PBEsol, and corrected for its size, with r²SCAN's changes of energy in a larger supercell of 280 atoms", "program": "Our DFT code, after the semilocal runs in VASP 6.6.1, with our own scripts for the search, the relaxations and the size correction", "known_error": "As it's run here, against 18 measured levels of s and p elements on a site (13 in Si or Ge), this method was 0.08 eV off on average, or 9% of the gap (36% at worst), and mostly too high, where guessing mid-gap is 32% off. That passed our mark. The tests of the method as it's run here weren't blind: the calculation, and our rules for which values count, were refined after results on those cases had been seen, though nothing was fitted to them. It usually binds a localised hole less deeply than the study in r²SCAN does."}, "values": {"host_band_gap_eV": 5.79, "stable_charges": [0], "transition_levels": []}}, "DD-RSH-CAM": {"method": {"name": "DD-RSH-CAM supercell at one k-point, with the atoms relaxed from where r²SCAN left them after a search in PBEsol, and corrected for its size, with r²SCAN's changes of energy in a larger supercell of 280 atoms", "program": "Our DFT code, after the semilocal runs in VASP 6.6.1, with our own scripts for the search, the relaxations and the size correction", "known_error": "As it's run here, against 16 measured levels of s and p elements on a site (13 in Si or Ge), this method was 0.10 eV off on average, or 10% of the gap (42% at worst), and mostly too high, where guessing mid-gap is 31% off. That passed our mark. It gave no value for 2 more. The tests of the method as it's run here weren't blind: the calculation, and our rules for which values count, were refined after results on those cases had been seen, though nothing was fitted to them. Localised holes have come out over 1 eV too deep, which for Li in MgO is over 150% of the measured depth."}, "values": {"host_band_gap_eV": 6.54, "stable_charges": [1, 0], "transition_levels": [{"charges": "+1/0", "above_valence_band_eV": 0.21, "below_conduction_band_eV": 6.33}], "capture_of_a_carrier": {"charge_before": 1, "captures": "electron", "zero_phonon_line_eV": 6.33, "relaxation_energy_eV": 0.73, "mean_phonon_energy_meV": 123, "huang_rhys_factor": 5.9, "classical_barrier_to_nonradiative_capture_eV": 10.74, "emission_peak_if_radiative_eV": 5.6, "emission_width_at_300_K_eV": 0.71}}}}, "agreement": "The functionals r²SCAN, HSE06 and DD-RSH-CAM disagree on whether this defect can turn positive (a donor level): in r²SCAN and DD-RSH-CAM it is stable at a charge of +1 and 0; in HSE06 at 0. A level counts here however deep it is, and needn't dope the crystal. The one level that can be compared is (+1/0): r²SCAN and DD-RSH-CAM put it 3% and 3% of the way up their gaps, and differ by under 1% of the gap. These results aren't independent: the hybrids start from r²SCAN's structures and spins, or from each other's, and try no other charge, and r²SCAN takes HSE06's band edges.", "formation_energy_from_the_elements_in_mid_gap": {"about": "The guest comes from its element at 0 K, and any atom that it replaces returns to its own, so no compound limits their chemical potentials. The Fermi level is in the middle of HSE06's gap, and each method has its own lowest charge there. The elements have r²SCAN's structures and magnetic orders in each method, but for weak moments and moves worth under 0.05 eV, and any change that r²SCAN found in a larger supercell is added in each. Unless it's noted otherwise, the r²SCAN and rev-vdW-DF2 values are VASP's, shifted by our DFT code's difference from it on single points in r²SCAN. The HSE06 value comes from the same code and supercells as its levels, with no dispersion forces. The rev-vdW-DF2 value comes from single points in VASP on r²SCAN's structures and spins, at each charge within 0.5 eV of the lowest in r²SCAN. HSE06's and rev-vdW-DF2's formation energies haven't been checked against measurements. HSE06's value rests on elemental Sc, and a hybrid is poorly suited to a metal with partly filled d bands. The shift of VASP's values is 0.29 eV downwards.", "r²SCAN": {"program": "VASP, shifted towards our DFT code", "charge": 0, "energy_eV": 5.85}, "HSE06": {"program": "our DFT code", "charge": 0, "energy_eV": 5.8, "by_charge_with_fermi_level_at_valence_band_top_eV": {"0": 5.8}}, "rev-vdW-DF2": {"program": "VASP, shifted towards our DFT code", "charge": 0, "energy_eV": 5.84}, "agreement": {"on_the_sign": "they agree", "spread_eV": 0.05, "spread_as_percent_of_the_mean_size": 1}}, "explaining_quantities": {"about": "These are for the first supercell, and the charges that came out stable, except those whose energy is only an estimate. Each functional relaxes from the last one's structure, and stops once it's predicted to gain under 8 meV more (16 in r²SCAN, after its first step), so distances may be a few hundredths of an Å off its own minimum, or still the last one's. One k-point can split bonds that should be equal, by as much as 6% for a soft centre in a narrow gap, and so a splitting of that size doesn't show a real distortion. A guest's move off its site may be false too. Orbitals are Kohn–Sham ones at the supercell's one k-point, which misses the band edges, and count from that functional's own valence-band top with no correction for the cell's charge, so they aren't transition levels. The nearest atoms needn't all be bonded.", "host_band_edges_on_r²SCAN's_structure_with_the_mean_potentials_aligned": {"r²SCAN": {"valence_band_top_eV": 0.0, "conduction_band_bottom_eV": 4.98}, "HSE06": {"valence_band_top_eV": -0.7, "conduction_band_bottom_eV": 5.09}}, "host_static_permittivity_in_r²SCAN_principal_values": [6.9, 6.9, 6.9], "r²SCAN": {"moments_and_shares": "within VASP's atomic spheres", "nearest_atoms_of_the_replaced_atom_Å": {"N": [1.56, 1.56, 1.56, 1.56]}, "by_charge": {"+1": {"nearest_atoms_Å": {"N": [1.87, 1.88, 1.9, 1.9]}, "guest_off_its_site_Å": 0.12, "largest_move_of_a_host_atom_Å": 0.45, "percent_of_the_trapped_carrier_on_the_guest": 21}, "0": {"no_atom_moved_in_this_functional": true, "nearest_atoms_Å": {"N": [1.87, 1.87, 1.88, 1.88]}, "guest_off_its_site_Å": 0.03, "largest_move_of_a_host_atom_Å": 0.32, "the_cell's_moment_μB": 0, "highest_filled_orbital": {"eV": -0.01, "percent_on_the_guest": 12}, "lowest_empty_orbital": {"eV": 5.51, "percent_on_the_guest": 27}}}}, "HSE06": {"moments_and_shares": "Hirshfeld's and Voronoi's, in our DFT code", "nearest_atoms_of_the_replaced_atom_Å": {"N": [1.56, 1.56, 1.56, 1.56]}, "by_charge": {"0": {"nearest_atoms_Å": {"N": [1.87, 1.87, 1.88, 1.88]}, "guest_off_its_site_Å": 0.03, "largest_move_of_a_host_atom_Å": 0.32, "the_cell's_moment_μB": 0, "highest_filled_orbital": {"eV": -0.08, "percent_on_the_guest": 4}, "lowest_empty_orbital": {"eV": 6.37, "percent_on_the_guest": 9}}}}, "DD-RSH-CAM": {"moments_and_shares": "Hirshfeld's and Voronoi's, in our DFT code", "nearest_atoms_of_the_replaced_atom_Å": {"N": [1.56, 1.56, 1.56, 1.56]}, "by_charge": {"+1": {"nearest_atoms_Å": {"N": [1.86, 1.9, 1.9, 1.9]}, "guest_off_its_site_Å": 0.16, "largest_move_of_a_host_atom_Å": 0.48, "the_cell's_moment_μB": 1, "moment_on_the_guest_μB": 0.09, "highest_filled_orbital": {"eV": -0.25, "percent_on_the_guest": 1}, "lowest_empty_orbital": {"eV": 1.79, "percent_on_the_guest": 12}}, "0": {"nearest_atoms_Å": {"N": [1.87, 1.87, 1.88, 1.88]}, "guest_off_its_site_Å": 0.02, "largest_move_of_a_host_atom_Å": 0.32, "the_cell's_moment_μB": 0, "highest_filled_orbital": {"eV": -0.12, "percent_on_the_guest": 3}, "lowest_empty_orbital": {"eV": 7.17, "percent_on_the_guest": 7}}}}}, "structure": {"host": {"relaxed_in": "r²SCAN", "relaxed_by": "our DFT code", "cell": {"a": 3.61}, "sites": [["B", "4a", 0, 0, 0], ["N", "4c", 0.25, 0.25, 0.25]], "starting_structure": "a measured one from the Crystallography Open Database"}, "defect_in_r²SCAN": {"supercell_vectors_Å": [[-7.219, 0.0, 7.219], [0.0, 7.219, 7.219], [-7.219, 7.219, 0.0]], "the_16_nearest_atoms_from_the_guest_by_charge_Å": {"+1": [["N", -1.16, -0.96, 1.11], ["N", 0.98, 1.17, 1.1], ["N", -1.12, 1.14, -1.01], ["N", 1.09, -1.06, -1.15], ["B", 1.8, -1.78, 0.03], ["B", -0.07, -1.78, -1.85], ["B", -0.11, -1.74, 1.89], ["B", 1.8, 0.1, -1.85], ["B", 1.77, 0.13, 1.88], ["B", -1.93, -1.74, 0.06], ["B", 1.76, 1.95, 0.06], ["B", -1.92, 0.12, -1.81], ["B", -0.1, 1.94, -1.8], ["B", -1.93, 0.08, 1.88], ["B", -0.06, 1.94, 1.88], ["B", -1.91, 1.93, 0.02]], "0": [["N", -1.09, -1.09, 1.05], ["N", 1.09, 1.09, 1.05], ["N", -1.07, 1.07, -1.11], ["N", 1.08, -1.07, -1.11], ["B", -1.85, -0.03, 1.82], ["B", -0.03, -1.85, 1.82], ["B", 0.03, 1.85, 1.82], ["B", 1.85, 0.03, 1.82], ["B", -1.85, 1.85, -0.06], ["B", 1.85, -1.85, -0.06], ["B", -1.85, -1.85, -0.01], ["B", 1.85, 1.85, 0.0], ["B", 0.03, -1.84, -1.88], ["B", -1.84, 0.03, -1.88], ["B", 1.84, -0.03, -1.88], ["B", -0.03, 1.84, -1.88]]}}}, "notes": {"on all the methods": ["Charges from +2 to −2 were calculated, in a supercell of 128 atoms whose images lie 10.2 Å apart. There, at one mean-value k-point, away from Γ, VASP relaxed 20 defect structures with PBEsol, and then, with r²SCAN, the best at each charge that the defect held. A relaxation stops, often at its first step in the second functional, once it is predicted to gain under 4 meV more in the first or 8 meV in the second (16 after its first step), and that gain is counted. One that runs out of steps may have up to 50 meV left. The size correction (after Kumagai and Oba) uses a static permittivity of 6.9. Of the structures in PBEsol, 4 began from random distortions, at a charge of 0. Where PBEsol left other forms near the best there, the lowest few were relaxed in r²SCAN too. That stage found no clearly lower state that is counted.", "An electron that might trap itself beside it wasn't sought.", "Only the nearest neighbours are listed, so longer bonds may be left out.", "Every value leaves out spin–orbit coupling, which in r²SCAN hardly changes the host's gap.", "The host was relaxed with its symmetry kept. On a coarser k-mesh that both codes took, VASP's gap with the supercell's PAW files differs from our DFT code's in HSE06 by −0.008 eV (−0.1%), and in DD-RSH-CAM by −0.005 eV (−0.1%).", "DD-RSH-CAM's share of exact exchange comes from the electronic permittivity in r²SCAN, and wasn't made self-consistent. Fitted to the screening in the random-phase approximation on r²SCAN's bands, its inverse range is 1.65 Å⁻¹.", "The search can still miss a lower structure. In 91 settled defects of a random sample, twelve further random starting structures at each charge that they held lowered the least energy at some Fermi level by over 0.1 eV in 11, in r²SCAN's first supercell. The median of those falls was 0.4 eV (17% of the gap), and the largest 1.9 eV. Counting unstable charges too, 27 of 424 states fell by over 0.1 eV. This record's values include no such further random structures.", "To scale any error here, 0.1 eV is 1.7% of this crystal's gap in HSE06. The tests and other runs of ours that the methods' notes cite mostly used earlier builds of the programs."], "on r²SCAN": ["Aligned by the mean electrostatic potential, HSE06's valence-band top lies 0.70 eV below r²SCAN's, and its conduction-band bottom 0.11 eV above r²SCAN's, whose gap is 4.98 eV with the supercell's settings. Unless it is said below, a deep level stays put while those edges move, so its depth changes by that edge's shift.", "With r²SCAN, VASP also relaxed the states that are stable or nearly so in a larger supercell, of 280 atoms whose images lie 13.0 Å apart, and corrected them likewise. That changed their energies by −0.08 eV at +1 with the hole trapped, −0.16 eV at +1 with the hole trapped in another way and −0.31 eV at 0. The results include those changes, while the structures are the first cell's. Any other charge takes the change of the nearest one that was repeated without a trapped carrier. Counting from the valence-band top, the first cell alone gave (+1/0) at 0.39 eV. A still larger cell might move (+1/0) and the formation energy by up to as much again, either way.", "At the level (+1/0) the hole is localised on and around one N (one with 3 B and 1 Sc neighbours). Its energy is taken from the orbital that it empties, in the distorted cell with that orbital filled, since r²SCAN would spread it out, and moves with the valence-band top from r²SCAN to HSE06.", "At a charge of 0, it has 4 N at 1.88 Å, where B had 4 N at 1.56 Å. At a charge of +1 the defect has the localised hole. 40% of its orbital is on one N, with 21% on one Sc and 12% in all on two more N nearby. The first N's 3 bonds to B, of 1.51 Å, lengthen by 0.03 Å, and its bond to Sc, of 1.88 Å, lengthens by 0.02 Å.", "At a charge of +1 the defect can capture an electron from the conduction-band bottom, which frees 5.62 eV. The atoms then move, by 1.2 amu^½ Å in mass-weighted distance, and give 0.56 eV to phonons, so the emission peaks at 5.06 eV. That relaxation includes its change of −0.05 eV from the first supercell to the larger one in r²SCAN, since that cell changed the two charges' energies unequally. Of the first supercell's 0.61 eV, 0.17 eV is the correction for the cell's size, mostly for the ions' polarisation beyond it. The motion and its forces are only those within the cell. By the forces that set off that motion, the phonons' mean energy is 124 meV, and so the Huang–Rhys factor is 4.5. That makes the band 0.62 eV wide at half its height in the cold, and 0.62 eV at 300 K. The two states' parabolas cross 11.5 eV up, which is the classical barrier to capture without light. Any error in HSE06's gap passes into these energies. Stiff modes rule the phonons' mean energy, so the Huang–Rhys factor is a lower bound. In our tests of an earlier version of this method in GaN, emission peaks were 0.15 to 0.9 eV too low, or 4 to 26% of its gap.", "Where Sc has a partly filled d or f shell, its levels are less sure, since r²SCAN misplaces such a shell.", "With the Fermi level at the valence-band top, the formation energy is 21.15 eV at a charge of −2. By these runs that charge is never stable, and in a larger cell the defect may not keep it.", "N₂ is taken as no richer than at 1000 K and 1 bar, and all else is at 0 K.", "The supercell's shape and volume were held, and the strain around this Sc reaches its images, so the formation energies may be too high or too low.", "At a charge of −1, where it isn't stable, the last carriers may be the band's own, which only so small a cell holds near the defect. HSE06 often makes so wide a gap too narrow, by a few tenths of an eV or, in the widest, by over 2 eV, so levels may lie further from one edge or both than is given, and one just inside the true gap may be missed. The edges' error also passes into the formation energies of charged states, and of those with a shallow or localised carrier.", "The chemical potentials rest on energies at 0 K in r²SCAN, by our DFT code, of the elements, the host and any competing phases, each relaxed within its symmetry and searched for lower magnetic states in small cells. Those phases were picked from lists of known and predicted crystals by earlier calculations and learned potentials' estimates, so one may have been missed. Unmeasured cells that seem to be only the host with a little of the guest weren't counted.", "The formation energy depends only on the difference between the two chemical potentials, and other pairs may give the same."], "on HSE06": ["Our DFT code then relaxed the perfect cell and six of the defect's structures in HSE06, on the same lattice. The perfect cell's atoms hardly moved. The valence-band top is the perfect cell's highest level, moved by HSE06's step from its k-point to the true top, and the gap of 5.8 eV is HSE06's by our DFT code.", "At each structure's end our DFT code searched for a lower electronic state, with the net spin free. The atoms were held in that search, so it can miss a state that is lower only once they have moved. For the states that count it found none more than 0.03 eV lower.", "With r²SCAN, VASP also relaxed the states that are stable or nearly so in a larger supercell, of 280 atoms whose images lie 13.0 Å apart, and corrected them likewise. That changed their energies by −0.16 eV at +1 and −0.31 eV at 0. HSE06 wasn't run in that cell, and its energies at those charges are given the same changes. A still larger cell might move a level by up to as much again, either way. Any other charge takes the change of the nearest one that was repeated without a trapped carrier. Where its own hole is spread and not trapped, that state takes the change of the one without it.", "The defect is neutral at every Fermi level, with no level found in the gap. No positive state was found to be stable in the gap (though the crossing (+1/0) lies only 0.20 eV inside the valence band). No negative state was found to be stable in the gap.", "Counting from the valence-band top, the study from r²SCAN's energies, in the same gap, has (+1/0) at 0.17 eV. That study's energy at a charge of +1 isn't plain r²SCAN's, whose self-interaction tends to spread a carrier. The trapped hole's energy is taken from its orbital, as calculated in the same structure without that carrier.", "At a charge of 0, it has 4 N at 1.87 Å, where B had 4 N at 1.56 Å.", "The defect's own relaxation in HSE06 gained 0.05 eV at +1, 0.01 eV at 0, 0.01 eV at −1 and 0.01 eV at −2.", "Where Sc has a partly filled d or f shell, its levels are less sure, since its starting structures and spins come from semilocal functionals, and a hybrid too can misplace such a shell.", "These further numbers aren't settled. A state at a charge of +2 isn't counted, since a carrier is held only weakly or loosely, and a distortion that wasn't calculated might trap it. If it is counted, then by HSE06's own states, at +2, +1, 0, −1 and −2, the uncounted state at a charge of +2 misses being stable by 0.71 eV. The energy of so spread a hole depends on the cell. At its one k-point, the perfect crystal's highest filled level lies 0.15 eV below the valence-band top, and the hole gains up to 0.17 eV by exchange with itself.", "HSE06 often makes so wide a gap too narrow, by a few tenths of an eV or, in the widest, by over 2 eV, so levels may lie further from one edge or both than is given, and one just inside the true gap may be missed."], "on DD-RSH-CAM": ["Our DFT code then relaxed the perfect cell and six of the defect's structures in DD-RSH-CAM, on the same lattice. The perfect cell's atoms hardly moved. The valence-band top is the perfect cell's highest level, moved by DD-RSH-CAM's step from its k-point to the true top, and the gap of 6.5 eV is DD-RSH-CAM's by our DFT code. DD-RSH-CAM's share of exact exchange falls from 100% at short range to 22% at long range, which is the inverse of the crystal's electronic permittivity, and is half way between at 0.3 Å.", "At each structure's end our DFT code searched for a lower electronic state, with the net spin free. The atoms were held in that search, so it can miss a state that is lower only once they have moved. For the states that count it found none more than 0.03 eV lower.", "With r²SCAN, VASP also relaxed the states that are stable or nearly so in a larger supercell, of 280 atoms whose images lie 13.0 Å apart, and corrected them likewise. That changed their energies by −0.16 eV at +1 and −0.31 eV at 0. DD-RSH-CAM wasn't run in that cell, and its energies at those charges are given the same changes. A still larger cell might move a level by up to as much again, either way. Any other charge takes the change of the nearest one that was repeated without a trapped carrier. Where its own hole is spread and not trapped, that state takes the change of the one without it.", "As the Fermi level rises through the gap, the defect's charge goes from +1 to 0. (+1/0) lies 0.21 eV above the valence-band top and 6.33 eV below the conduction-band bottom. No negative state was found to be stable in the gap (though the crossing (0/−1) lies only 0.38 eV inside the conduction band).", "Counting from the valence-band top, the study from r²SCAN's energies, in HSE06's gap of 5.8 eV, has (+1/0) at 0.17 eV. That puts (+1/0) 5.62 eV below HSE06's conduction-band bottom. That study's energy at a charge of +1 isn't plain r²SCAN's, whose self-interaction tends to spread a carrier. The trapped hole's energy is taken from its orbital, as calculated in the same structure without that carrier.", "At a charge of 0, it has 4 N at 1.87 Å, where B had 4 N at 1.56 Å. At a charge of +1, with one unpaired electron and 49% of the atoms' spin on one N, it has 4 N at 1.86 to 1.90 Å, where B had 4 N at 1.56 Å.", "The defect's own relaxation in DD-RSH-CAM gained 0.16 eV at +1, 0.01 eV at 0, 0.01 eV at −1 and 0.02 eV at −2.", "At a charge of +1 the defect can capture an electron from the conduction-band bottom, which frees 6.33 eV. The atoms then move, by 1.3 amu^½ Å in mass-weighted distance, and give 0.73 eV to phonons, so the emission peaks at 5.60 eV. Of that relaxation, 0.17 eV is the correction for the cell's size, mostly for the ions' polarisation beyond it. The motion and its forces are only those within the cell. By the forces that set off that motion, the phonons' mean energy is 123 meV, and so the Huang–Rhys factor is 5.9. That makes the band 0.71 eV wide at half its height in the cold, and 0.71 eV at 300 K. The two states' parabolas cross 10.7 eV up, which is the classical barrier to capture without light. Any error in DD-RSH-CAM's gap passes into these energies. Stiff modes rule the phonons' mean energy, so the Huang–Rhys factor is a lower bound. This hybrid's light, as it's calculated here, wasn't checked against measurement.", "Where Sc has a partly filled d or f shell, its levels are less sure, since its starting structures and spins come from semilocal functionals, and a hybrid too can misplace such a shell.", "These further numbers aren't settled. A state at a charge of +2 isn't counted, since a carrier is held only weakly or loosely, and a distortion that wasn't calculated might trap it. If it is counted, then by DD-RSH-CAM's own states, at +2, +1, 0, −1 and −2, the uncounted state at a charge of +2 misses being stable by 0.37 eV. The energy of so spread a hole depends on the cell. At its one k-point, the perfect crystal's highest filled level lies 0.16 eV below the valence-band top, and the hole gains up to 0.44 eV by exchange with itself.", "The search can miss holes that are trapped on separate anions, and the hybrid was given a further start for them only where its notes say so, on one choice of atoms. So a state with several holes may lie lower than any here, by some tenths of an eV or more, which would move or add levels on the valence band's side."]}, "run_times": ["HSE06 single point, with a search for lower states, in our DFT code (128 atoms): 215 s on 8 vCPUs (AMD EPYC).", "HSE06 relaxation, with a search for lower states, in our DFT code, 7 runs (128 atoms): 81 to 2,683 s each on 8 vCPUs (AMD EPYC, Intel Xeon).", "HSE06 band edges of the host in our DFT code (2 atoms): 5 s on 16 vCPUs (AMD EPYC).", "DD-RSH-CAM single point, with a search for lower states, in our DFT code, 2 runs (128 atoms): 220 to 271 s each on 8 vCPUs (AMD EPYC).", "DD-RSH-CAM relaxation, with a search for lower states, in our DFT code, 7 runs (128 atoms): 178 to 3,485 s each on 8 vCPUs (AMD EPYC, Intel Xeon).", "DD-RSH-CAM band edges of the host in our DFT code (2 atoms): 8 s on 16 vCPUs (AMD EPYC).", "HSE06 single point of a reference in our DFT code, 2 runs (2 to 12 atoms): 19 to 32 s each on 8 vCPUs (AMD EPYC).", "r²SCAN single point, with a search for lower states, in our DFT code, 3 runs (128 atoms): 38 to 78 s each on 8 vCPUs (AMD EPYC).", "r²SCAN single point of a reference in our DFT code, 2 runs (2 to 12 atoms): 3 to 8 s each on 8 vCPUs (AMD EPYC)."]}